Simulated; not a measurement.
{"formula": "SrS", "space_group": "Fm-3m", "property": "relaxed structure and ground state", "method": {"name": "vdW-DF-cx", "program": "VASP 6.6.1", "in_general": "The crystal is relaxed with density functional theory in VASP, a plane-wave PAW code, using vdW-DF-cx, a nonlocal van der Waals functional, with spin. DFT starts from a learned potential's guess (PET-MAD or PET-OMat) where that lies near the starting structure, and from the starting structure too where the guess goes far. A few collinear magnetic orders are tried wherever a moment survives, and the relaxation keeps the starting symmetry unless such an order lowers it. All this is at 0 K, for perfectly ordered crystals, without zero-point energy, spin–orbit coupling or a Hubbard U. VASP gives the energies, forces and stresses, and our own optimiser moves the atoms and the cell, with the stress corrected for the finite cutoff."}, "values": {"volume_Å3_per_atom": 26.8, "density_g_per_cm3": 3.71, "formation_energy_eV_per_atom": -2.282, "band_gap_eV": 2.4, "least_direct_gap_eV": 2.87, "magnetic_order": "none"}, "structure": {"cell": {"a": 5.985}, "sites": [["Sr", "4a", 0, 0, 0], ["S", "4b", 0.5, 0.5, 0.5]], "relaxed_in": "vdW-DF-cx", "starting_structure": "a measured one from the Crystallography Open Database", "before_relaxation": {"space_group": "Fm-3m", "cell": {"a": 6.019}, "sites": [["Sr", "4a", 0, 0, 0], ["S", "4b", 0.5, 0.5, 0.5]]}}, "measured": ["Measured at an unlisted temperature: a = 6.019 Å (Rutt et al., Chemical Communications, 2006; COD 7101265). The relaxed volume is 1.7% smaller."], "notes_on_the_results": {"notes": ["Relaxed SrS: space group Fm-3m, 2 atoms in the primitive cell, 26.80 Å³ per atom, 3.71 g/cm³", "Neighbours: Sr has 6 S at 2.99 Å [SrS₆ octahedron]. S has 6 Sr at 2.99 Å.", "Formation energy: −2.282 eV per atom, from fcc Sr (space group Fm-3m) and orthorhombic S₈ (space group Fddd).", "Magnetism: no moments survive from a start with parallel spins.", "Band gap (vdW-DF-cx): 2.40 eV, indirect, from Γ to X. The least direct gap is 2.87 eV, at X."]}, "run_times": {"this_calculation": ["VASP, vdW-DF-cx single point, 2 runs (2 atoms): 11 s (7×7×7 k-mesh) and 14 s (5×5×5 k-mesh, spin-polarised, light settings) on 16 vCPUs.", "The learned potential PET-OMat, finite-difference Hessian to precondition DFT's relaxation (2 atoms): 8 s on 4 vCPUs (AMD EPYC).", "VASP, vdW-DF-cx relaxation (2 atoms, 5×5×5 k-mesh, 3 steps): 26 s on 16 vCPUs (AMD EPYC).", "VASP, vdW-DF-cx single point with band energies (2 atoms, 6×6×6 k-mesh, bands at 52 k-points): 24 s on 16 vCPUs (Intel Xeon).", "Together these used 21 vCPU-minutes."]}}